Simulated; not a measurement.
{"formula": "Pd2Ge", "space_group": "P-62m", "property": "relaxed structure and ground state", "method": {"name": "r²SCAN+rVV10", "program": "dft", "in_general": "The crystal is relaxed with density functional theory in a plane-wave PAW code, using r²SCAN+rVV10, with spin. That is r²SCAN, a meta-GGA functional, with the nonlocal rVV10 term for dispersion forces. DFT starts from a learned potential's guess (PET-MAD or PET-OMat) where that lies near the starting structure, and from the starting structure too where the guess goes far. A few collinear magnetic orders are tried wherever a moment survives, and the relaxation keeps the starting symmetry unless such an order lowers it. All this is at 0 K, for perfectly ordered crystals, without zero-point energy, spin–orbit coupling or a Hubbard U."}, "values": {"volume_Å3_per_atom": 14.86, "density_g_per_cm3": 10.63, "formation_energy_eV_per_atom": -0.539, "cohesive_energy_eV_per_atom": 4.86, "band_gap_eV": 0.0, "magnetic_order": "none"}, "structure": {"cell": {"a": 6.649, "c": 3.494}, "sites": [["Pd", "3f", 0.3933, 0, 0], ["Pd", "3g", 0.7329, 0, 0.5], ["Ge", "1a", 0, 0, 0], ["Ge", "2d", "1/3", "2/3", 0.5]], "relaxed_in": "r²SCAN+rVV10", "starting_structure": "a calculated one from the Materials Project", "before_relaxation": {"space_group": "P-62m", "cell": {"a": 6.693, "c": 3.498}, "sites": [["Pd", "3f", 0.3936, 0, 0], ["Pd", "3g", 0.7334, 0, 0.5], ["Ge", "1a", 0, 0, 0], ["Ge", "2d", "1/3", "2/3", 0.5]]}}, "notes_on_the_results": {"notes": ["Relaxed Pd₂Ge: space group P-62m, 9 atoms in the primitive cell, 14.86 Å³ per atom, 10.63 g/cm³", "Neighbours: Pd1 has 5 Ge (1 at 2.61 and 4 at 2.69 Å) and 6 Pd (2 at 2.86 and 4 at 2.90 Å). Pd2 has 4 Ge (2 at 2.47 and 2 at 2.49 Å) and 8 Pd (2 at 2.86, 4 at 2.90 and 2 at 3.08 Å). Ge1 has 9 Pd (6 at 2.49 and 3 at 2.61 Å) [tricapped trigonal prism]. Ge2 has 9 Pd (3 at 2.47 and 6 at 2.69 Å). The shortest Ge–Ge distance is 3.49 Å.", "Formation energy: −0.539 eV per atom, from fcc Pd (space group Fm-3m, ferromagnetic in r²SCAN+rVV10, unlike the real metal; the moments lower it by about 10 meV per atom) and Ge (space group Fd-3m).", "Magnetism: no moments. No lower state came from starting with parallel spins.", "Band gap (r²SCAN+rVV10): none, so it is a metal. Its electrons could fill whole bands, but these overlap the next by at least 1.95 eV. The density of states at the Fermi level, averaged over about 0.1 eV, is 0.21 per eV per atom."]}, "run_times": {"this_calculation": ["r²SCAN+rVV10 single point, 5 runs (9 atoms): from 11 s (270 k-points, light settings) to 24 s (896 k-points) on 4 vCPUs (Intel Xeon), summing to 82 s.", "r²SCAN+rVV10 relaxation (9 atoms, 396 k-points, 6 steps): 19 s on 16 vCPUs (AMD EPYC).", "r²SCAN+rVV10 single point with band energies (9 atoms, 396 k-points, bands at 158 k-points): 25 s on 16 vCPUs (AMD EPYC).", "Together these used 17 vCPU-minutes."]}}